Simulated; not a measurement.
{"formula": "LaY3O6", "space_group": "C2", "property": "point defect", "of": {"defect": "La on Y's site", "site": ["Y", "4c", 0.2415, 0.2789, 0.7386]}, "method": {"name": "DD-RSH-CAM supercell at one k-point, with the atoms held where r²SCAN left them after a search in PBEsol, and corrected for its size", "program": "VASP 6.6.1, with our DFT code for the band gap and the permittivities, and pydefect 0.10.1 for the correction"}, "notes": ["Where La has a partly filled d or f shell, its levels are less sure, since its structures and spins come from semilocal functionals, and a hybrid too can misplace such a shell. Much of the conduction-band bottom lies on La, whose 4f levels r²SCAN misplaces, so the defect's levels are less sure than usual.", "An electron that might trap itself beside it wasn't sought. This La has no valence electron left to give once the defect's charge is 0, so at +2 the further holes are on the host's atoms. Only the nearest neighbours are listed, so longer bonds may be left out.", "The remaining notes are on the crystal's structure and ground state.", "The gap in r²SCAN is typically 20 to 30% too narrow, by our tests."], "caution": "Some of these results are doubtful; see the notes after them.", "structure": {"cell": {"a": 15.293, "b": 10.789, "c": 10.785, "beta": 134.85}, "sites": [["La", "2a", 0, 0, 0], ["La", "2a", 0, 0.4939, 0], ["La", "4c", 0.03, 0.7764, 0.2831], ["Y", "2b", 0, 0.0609, 0.5], ["Y", "2b", 0, 0.5543, 0.5], ["Y", "4c", 0.0344, 0.2758, 0.7812], ["Y", "4c", 0.2415, 0.2789, 0.7386], ["Y", "4c", 0.2485, 0.5261, 0.9667], ["Y", "4c", 0.2487, 0.0262, 0.5339], ["Y", "4c", 0.2497, 0.2742, 0.249], ["O", "4c", 0.1056, 0.4049, 0.7045], ["O", "4c", 0.114, 0.1517, 0.0087], ["O", "4c", 0.1152, 0.1755, 0.4747], ["O", "4c", 0.1156, 0.9096, 0.5266], ["O", "4c", 0.1232, 0.3699, 0.2684], ["O", "4c", 0.1227, 0.6482, 0.2189], ["O", "4c", 0.123, 0.6698, 0.7568], ["O", "4c", 0.1317, 0.8761, 0.993], ["O", "4c", 0.1519, 0.1361, 0.7811], ["O", "4c", 0.1534, 0.6302, 0.5256], ["O", "4c", 0.1565, 0.4112, 0.0219], ["O", "4c", 0.1591, 0.9171, 0.2917]], "relaxed_in": "r²SCAN", "starting_structure": "a guess, made by putting other elements into another crystal's structure, and relaxing or resizing it with learned potentials"}, "values": {"host_band_gap_eV": 6.55, "stable_charges": null, "transition_levels": [{"charges": "+2/+1", "above_valence_band_eV": null, "below_conduction_band_eV": null}, {"charges": "+1/0", "above_valence_band_eV": null, "below_conduction_band_eV": null}, {"charges": "0/-1", "above_valence_band_eV": 5.86, "below_conduction_band_eV": 0.69}]}, "ground_state": {"method": "r²SCAN", "program": "our DFT code", "energy_above_hull_meV_per_atom": 22, "magnetic_order": "none"}, "notes_on_the_results": {"notes": ["Charges from +2 to −2 were calculated, in a supercell of 80 atoms whose images lie 10.8 Å apart. There, at one mean-value k-point, away from Γ, VASP relaxed 18 defect structures with PBEsol, and then, with r²SCAN, the best at each charge that the defect held. A relaxation stops, often at its first step in the second functional, once it is predicted to gain under 4 meV more in the first or 8 meV in the second, and that gain is counted. One that runs out of steps may have up to 50 meV left. The size correction (after Kumagai and Oba) uses a static permittivity of 14.0 to 14.2 by axis. Of three sites it is on the one that is lowest at a charge of 0, by 0.04 and 0.09 eV in PBEsol. Its other charges were started only there, and on another site its levels may differ. Of the seven sites that Y has, only three were calculated.", "VASP then ran DD-RSH-CAM on five of the defect's structures and on the perfect cell, with the atoms held. Those are the states that were stable in r²SCAN or might become so, with any other spin that lay lowest in PBEsol but that neither of the two could hold, and the hybrid hasn't tested any other charge. The valence-band top is the perfect cell's highest level, moved by r²SCAN's step from its k-point to the true top, and the gap of 6.6 eV is DD-RSH-CAM's by our DFT code. DD-RSH-CAM's share of exact exchange falls from 100% at short range to 26% at long range, which is the inverse of the crystal's electronic permittivity, and is half way between at 0.4 Å.", "The study in r²SCAN has these doubts. A hole traps itself beside it by 0.55 eV, and in the perfect crystal by 0.58 eV, so the defect hardly binds it, and the energy and levels at a charge of +1 aren't counted. The hybrid ran only on its structures, so a level beside a charge of +1 isn't settled here either.", "As the Fermi level rises through the gap, the defect's charge seems to go from +2 to +1, then 0, then −1. (+2/+1) isn't settled, and came out 0.79 eV above the valence-band top and 5.76 eV below the conduction-band bottom. (+1/0) isn't settled, and came out 1.32 eV above the valence-band top and 5.23 eV below the conduction-band bottom. (0/−1) lies 5.86 eV above the valence-band top and 0.69 eV below the conduction-band bottom.", "Counting from the valence-band top, the study from r²SCAN's energies, in HSE06's gap of 5.2 eV, has (+1/0) at 0.55 eV; (0/−1) at 4.86 eV. That puts (+1/0) 4.64 eV and (0/−1) 0.34 eV below HSE06's conduction-band bottom. That study's energy at a charge of +1 isn't plain r²SCAN's, whose self-interaction tends to spread a carrier. The trapped hole's energy is taken from its orbital, as calculated in the same structure without that carrier. Not all of that study's levels are settled.", "At a charge of 0, it has 6 O at 2.40 to 2.44 Å, where Y had 6 O at 2.27 to 2.31 Å. At a charge of −1, with one unpaired electron and 77% of the atoms' spin on one Y and three La, it has 6 O at 2.39 to 2.49 Å, where Y had 6 O at 2.27 to 2.31 Å. At a charge of +1, with one unpaired electron and 66% of the atoms' spin on one O, it has 6 O at 2.37 to 2.53 Å, where Y had 6 O at 2.27 to 2.31 Å. At a charge of +2, it has 6 O at 2.26 to 2.45 Å, where Y had 6 O at 2.27 to 2.31 Å, and lies 0.4 Å off the site, and one O atom has moved 0.9 Å off its site, and two O have formed a bond of 1.55 Å.", "At a charge of +2, DD-RSH-CAM leaves a force of 1.6 eV/Å, net of any in the perfect cell, on an atom, so that state might gain up to some tenths of an eV by relaxing. With self-interaction taken out, the study in r²SCAN traps a hole 0.55 eV from the valence-band top, at a charge of +1. Methods can differ by half an eV or more on such a carrier, even on one structure.", "In the study in r²SCAN, the last electron at a charge of −1 is bound hardly more deeply, if at all, than one that traps itself in the perfect crystal, which gains 0.42 eV with its self-interaction avoided. So it may belong or pass to the host, and that charge may not be stable. In our tests on nine oxides of Zn, Cd or main-group metals, DD-RSH-CAM's gap was always wider than the measured one, by 0.7 eV on average. So this gap may be too wide, and levels may lie nearer one edge or both than is given."], "on_the_method": {"known_error": "This sort of defect wasn't checked systematically, but donors' levels deeper than 0.1 eV were 0.4 eV from measured ones on average, and anion vacancies' 0.2 eV."}}, "run_times": {"this_property": ["Our DFT code, r²SCAN DFPT permittivity and Born charges with their ground state (40 atoms, 24 k-points, further k-points of its own for the field's response): 84 s on 16 vCPUs (Intel Xeon).", "Our DFT code, RPA@r²SCAN dielectric matrix at one q-point with its ground state (40 atoms, 1 k-point, 2,631 empty bands, 100 eV screening cutoff): 2.4 min on 16 vCPUs (Intel Xeon).", "Our DFT code, DD-RSH-CAM single point (40 atoms, 2×2×2 k-mesh): 5.9 min on 16 vCPUs (Intel Xeon).", "Our DFT code, DD-RSH-CAM's screened stand-in single point with band energies (40 atoms, 2×2×2 k-mesh, bands at 1 k-point): 5.3 min on 16 vCPUs (Intel Xeon).", "Our DFT code, r²SCAN single point (40 atoms, 24 k-points): 25 s on 16 vCPUs (Intel Xeon).", "Our DFT code, HSE06 single point with band energies (40 atoms, 2×2×2 k-mesh, bands at 1 k-point): 6.3 min on 16 vCPUs (Intel Xeon).", "Our DFT code, r²SCAN single point with band energies (40 atoms, 3×3×3 k-mesh, bands at 4 k-points): 33 s on 16 vCPUs (Intel Xeon).", "Our DFT code, r²SCAN DFPT Γ-point phonons, permittivity and Born charges with their ground state (40 atoms, 24 k-points, further k-points of its own for the field's response): 4.6 min on 16 vCPUs (AMD EPYC).", "pydefect, finite-size charge corrections, 26 runs: 2 to 4 s each on 4 vCPUs, summing to 74 s.", "Its runs, timed or not, include those on the perfect crystal, and the semilocal search for the defect's structures."]}}